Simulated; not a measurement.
{"formula": "Na2MnSe3", "space_group": "C2/m", "property": "electric field gradients and quadrupole couplings", "method": {"name": "r²SCAN", "program": "dft", "known_error": "In our tests on 74 crystals, none a known magnet or with a U, 83 quadrupole couplings lay typically 10% from the measured ones, but small ones can be far off, and in four salts with nearly degenerate d orbitals Fe's Mössbauer splittings were mostly 1.6 to 3 times too large."}, "notes": ["The gradients are for atoms at rest. Vzz is the tensor's principal value of largest size. A coupling is the size of eQVzz/h, for the isotope's tabulated quadrupole moment Q (Stone, IAEA, INDC(NDS)-0833, 2021). A site's number counts its element's sites in the structure's order.", "The gradients are those of the magnetic state, whose order, uneven filling of the orbitals or slight distortion can give a site a gradient or an asymmetry that the structure's symmetry forbids. Where it makes a site's atoms differ, the largest is given. An NQR line leaves out the hyperfine field of that order, which would split it.", "The remaining notes are on the crystal's structure and ground state.", "r²SCAN can choose the wrong magnetic order, or give one to a crystal that really has none."], "caution": "Some of these results are doubtful; see the notes after them.", "values": {"sites": {"Na1": {"Vzz_1e21_V_per_m2": -1.66, "asymmetry": 0.03, "Vzz_axis": "towards a neighbouring Se", "isotope": "23Na", "quadrupole_coupling_size_MHz": 4.19, "highest_NQR_line_MHz": 2.09}, "Na2": {"Vzz_1e21_V_per_m2": 0.36, "asymmetry": 0.04, "Vzz_axis": "at 64° to its shortest bond (to Se)", "isotope": "23Na", "quadrupole_coupling_size_MHz": 0.908, "highest_NQR_line_MHz": 0.454}, "Na3": {"Vzz_1e21_V_per_m2": 0.88, "asymmetry": 0.99, "isotope": "23Na", "quadrupole_coupling_size_MHz": 2.21, "highest_NQR_line_MHz": 1.28}, "Mn": {"Vzz_1e21_V_per_m2": 0.7, "asymmetry": 0.69, "isotope": "55Mn", "quadrupole_coupling_size_MHz": 5.6, "highest_NQR_line_MHz": 1.56}, "Se1": {"Vzz_1e21_V_per_m2": -20.5, "asymmetry": 0.25}, "Se2": {"Vzz_1e21_V_per_m2": -22.1, "asymmetry": 0.19}}}, "structure": {"cell": {"a": 6.692, "b": 11.614, "c": 7.17, "beta": 108.77}, "sites": [["Na", "2a", 0, 0, 0], ["Na", "2d", 0, 0.5, 0.5], ["Na", "4g", 0, 0.3466, 0], ["Mn", "4h", 0, 0.1677, 0.5], ["Se", "4i", 0.1944, 0, 0.7067], ["Se", "8j", 0.24, 0.1896, 0.2938]], "relaxed_in": "r²SCAN", "starting_structure": "a calculated one from the Alexandria database"}, "ground_state": {"method": "r²SCAN", "program": "dft", "energy_above_hull_meV_per_atom": 13, "magnetic_order": "antiferromagnetic"}, "notes_on_the_results": {"notes": ["Where the asymmetry is near 1, Vzz's sign and axis say little.", "The remaining notes are on the crystal's structure and ground state.", "Without a U, the gap in r²SCAN of a compound with moments on an open d shell can be several times too narrow."]}, "run_times": {"this_property": ["r²SCAN single point with electric field gradients (12 atoms, 160 k-points, spin-polarised): 95 s on 16 vCPUs (Intel Xeon)."]}}